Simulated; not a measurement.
{"formula": "BaZnGa", "space_group": "P-6m2", "property": "Bader charges", "method": {"name": "r²SCAN, with Bader's analysis of the density", "program": "our DFT code", "known_error": "In our tests on over 100 crystals, our DFT code's and VASP's mean charges of an element differed by 0.01 e in the median, and by about 0.3 e at most, in perchlorates, where our DFT code's match a calculation with all the electrons."}, "notes": ["A Bader charge is not an oxidation state: in a salt it's usually smaller, and in an alloy it also counts how the atoms share the space.", "Our own script averages the atoms' charges, and gives any maximum of the density on a bond between two like atoms of a non-metal or metalloid to those atoms.", "Electrons between the atoms, as in an electride, count as an atom's unless the density has a maximum there."], "caution": "The crystal's structure or ground state is in some doubt; see the notes after the results.", "structure": {"cell": {"a": 4.399, "c": 5.129}, "sites": [["Ba", "1a", 0, 0, 0], ["Zn", "1d", "1/3", "2/3", 0.5], ["Ga", "1f", "2/3", "1/3", 0.5]], "relaxed_in": "r²SCAN", "starting_structure": "a calculated one from the Alexandria database"}, "values": {"mean_charges_e": {"Ba": 1.2, "Zn": -0.46, "Ga": -0.74}, "mean_basin_volumes_Å3": {"Ba": 30.5, "Zn": 25.5, "Ga": 29.9}}, "ground_state": {"method": "r²SCAN", "program": "our DFT code", "energy_above_hull_meV_per_atom": 46, "magnetic_order": "ferromagnetic", "kind_of_order_is_decided_in_this_method": false}, "notes_on_the_results": {"notes": ["The remaining notes are on the crystal's structure and ground state.", "The magnetic order is undecided, since no order with opposed spins was tried. DFT often gives a metal weak moments that the real one lacks, so this one's may not be real."]}, "run_times": {"this_property": ["Our DFT code, r²SCAN single point with Bader charges (3 atoms, 2,925 k-points, spin-polarised): 2.0 min on 4 vCPUs (Intel Xeon)."]}}